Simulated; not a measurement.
{"formula": "Sm3MnAlS7", "space_group": "P6_3", "property": "surface energy and band edges", "of": {"face": "(0 0 0 1)", "terminations": ["S (out of 4 S), with 3 Sm at 1.33 Å beneath it as cut", "Al, with Mn at 0.69 Å, 3 S (out of 4 S) at 0.93 Å and 3 S at 2.14 Å beneath it as cut"]}, "method": {"name": "r²SCAN on a slab", "program": "our DFT code"}, "notes": ["The cut isn't flat, but goes round some atoms.", "The slab's two sides differ, so its energy and stress are their means, and any pair of numbers is in the order of the terminations.", "The slab is bare and stoichiometric. A learned potential (PET-OMat) chose its cut.", "The remaining notes are on the crystal's structure and ground state.", "Sm is calculated as trivalent, with its 4f electrons held in the core, so their moment and levels are left out. Its PAW file is pslibrary's, regenerated with an added f projector that was set by agreement with VASP.", "Sm's empty 4f level may really lie below the conduction band, and narrow the gap.", "r²SCAN can choose the wrong magnetic order, or give one to a crystal that really has none."], "caution": "Some of these results are doubtful; see the notes after them.", "values": {"mean_surface_energy_J_per_m2": null, "ionisation_energy_eV": null, "electron_affinity_eV": null}, "structure": {"cell": {"a": 9.856, "c": 6.156}, "sites": [["Sm", "6c", 0.15, 0.3784, 0], ["Mn", "2a", 0, 0, 0.3104], ["Al", "2b", "1/3", "2/3", 0.4221], ["S", "2b", "1/3", "2/3", 0.784], ["S", "6c", 0.0954, 0.5745, 0.2715], ["S", "6c", 0.0991, 0.2397, 0.5751]], "relaxed_in": "r²SCAN", "starting_structure": "a calculated one from the Materials Project", "slab": {"atoms": 72, "thickness_A": 18.5, "surface_cell": {"a": 9.86, "b": 9.86, "gamma": 120.0}}}, "ground_state": {"method": "r²SCAN", "program": "our DFT code", "energy_above_hull_meV_per_atom": 0, "magnetic_order_without_4f_moments": "antiferromagnetic"}, "notes_on_the_results": {"notes": ["Those differ slightly, which adds to the error of any difference between the runs, and can by itself fail a check.", "As cut, the slab has an electric field inside, from a polar cut or from charge that passes between its sides, and it wasn't relaxed. Another termination of this face needn't have one. Such a field tilts a slab's levels, and makes its energy depend on its thickness. So its figures are unreliable, and none is given as a value.", "The cut breaks 7.1 Sm–S (2.88 to 3.03 Å), 3.6 Mn–S (2.62 Å) and 2.4 Al–S (2.23 Å) bonds per nm², besides 3.6 Sm–Mn (3.46 Å), 3.6 Sm–S (3.74 Å) and 1.2 Mn–Mn (3.08 Å) contacts, for the two new faces together.", "The remaining notes are on the crystal's structure and ground state.", "Without a U, the gap in r²SCAN of a compound with moments on an open d shell can be several times too narrow."], "on_the_method": {"known_error": "None applies, since it gives no value."}}, "run_times": {"this_property": ["The learned potential PET-OMat, first guess at the structure, which DFT may not use (24 atoms): 12 s on 4 vCPUs (Intel Xeon).", "The learned potential PET-OMat, screening and relaxations of candidate slabs, 6 runs: from 67 s (at most 96 atoms, 1 face) to 3.5 min (at most 96 atoms, 13 faces) on 16 vCPUs, summing to 12 min.", "Our DFT code, r²SCAN single point, 21 runs (spin-polarised): from 9 s (24 atoms, 36 k-points) to 9.8 min (120 atoms, 6 k-points, cell with vacuum) on 16 vCPUs, summing to 71 min.", "Our DFT code, r²SCAN single point, 2 runs (120 atoms, 30 k-points, spin-polarised, cell with vacuum): 28 to 40 min each on 32 vCPUs.", "Our DFT code, r²SCAN relaxation in a fixed cell, 6 runs (spin-polarised, cell with vacuum): from 1.9 min (48 atoms, 6 k-points, 6 steps) to 4.6 min (120 atoms, 3 k-points, 6 steps) on 16 vCPUs (Intel Xeon), summing to 19 min.", "Our DFT code, r²SCAN single point with band energies, 4 runs (spin-polarised): from 19 s (24 atoms, 36 k-points, bands at 1 k-point) to 18 min (120 atoms, 8 k-points, bands at 17 k-points, cell with vacuum) on 16 vCPUs, summing to 30 min.", "Our DFT code, HSE06 single point with band energies (24 atoms, 36 k-points, bands at 2 k-points, spin-polarised): 10 min on 16 vCPUs (AMD EPYC).", "Our DFT code, HSE06 single point (48 atoms, 4 k-points, spin-polarised, cell with vacuum): 34 min on 16 vCPUs (AMD EPYC).", "Our DFT code, HSE06 single point, 2 runs (72 atoms, 2 k-points, spin-polarised, cell with vacuum): 26 to 45 min each on 32 vCPUs.", "Our DFT code, r²SCAN single point, 2 runs (72 atoms, spin-polarised, cell with vacuum): 10 min (9 k-points) and 15 min (36 k-points) on 16 vCPUs (Intel Xeon).", "Together these used 128 vCPU-hours.", "These runs were for 8 cuts of its faces together."]}}